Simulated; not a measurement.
{"compound": "Ru(C5Me5)(C6H9O)", "formula": "C16H24ORu", "g_per_mol": 333.4, "ligands_with_charges_guessed_from_their_bond_lengths": {"C5Me5": "Cc1c(C)c(C)[c-](C)c1C, bound by 5 C", "C6H9O": "C=C(C)C=C(C)[O-], bound by 4 C and 1 O"}, "crystal": "The start is a measured structure (at 293 K, Navarro Clemente et al., 2002, doi:10.1021/om010735s; COD 4060789). As it's used here, it's in P2_12_12_1 and is made of molecules, with 4 C16H24ORu in a primitive cell.", "method": "Plane-wave PAW DFT in VASP 6.6.1, at 520 eV, without spin–orbit coupling. rev-vdW-DF2 relaxed the crystal, with its cell and in its starting symmetry unless a mode at Γ proved clearly unstable, and the free molecule. r²SCAN-D4, r²SCAN+rVV10 and, in all but the dearest crystals, PBE0-D4 are single points on those structures. The compound is taken to stay this crystal and to evaporate whole: melting, other crystal forms, the loss of a ligand and decomposition weren't calculated, so a value doesn't show that it can be sublimed. Each molecule is in a cube that keeps it over 9 Å from its images, with a dipole correction. The crystal's k-mesh is 2×2×2 for its energies, in a primitive cell of 10.4×11.1×12.6 Å, and repeats over at least 10.5 Å for its relaxation. PBE0's exact exchange is cut off at 7 Å in both phases. No larger or smaller molecule was tried in the vapour. Its vibrations weren't calculated, so it has no vapour pressure, and the crystal's stability is untested.", "known_errors": ["In a check against measurements, rev-vdW-DF2 met our marks for enthalpies and temperatures, but missed our mark for changes between like compounds. They're mostly halides, carbonyls, cyclopentadienyls and β-diketonates, with no amide or alkoxide. Some vibrations, single points and gases' shapes were redone after its first scores.", "On 69 measured crystals the enthalpy's mean error was 13% in rev-vdW-DF2, 13% in r²SCAN-D4, 19% in r²SCAN+rVV10 and 11% in PBE0-D4, with biases of +8%, +3%, +17% and +3%. Part of that is the measurements', as two of one compound differ by 13% on average, in the 39 that have several. In rev-vdW-DF2 the change between 92 like pairs was off by 14 kJ/mol (81% of its mean size), with the right sign in 40 of the 53 changes of 10 kJ/mol or more.", "On 29, the kelvins at which a measured pressure is reached were off by 8%, 12%, 8% and 12%, in that order of methods, and the pressures by a mean 1.0, 1.6, 1.0 and 1.7 powers of ten. For the 16 metal-organics, hypothetical packings included, log10 of the calculated pressure over the measured one averaged +1.2, +1.9, +0.1 and +2.4, and 9 M(acac)3's entropies of sublimation were 12 to 20% too high, which r²SCAN+rVV10's high enthalpies offset.", "Hypothetical packings were off by 24% in 25 enthalpies and 15% in 6 temperatures, in rev-vdW-DF2. The worst temperature, ZrBr4's, was off by -44%.", "A second DFT program, our DFT code, repeated 44 early crystals' static energies on the same structures. It differed by a mean 1.5% in r²SCAN+rVV10, but was always lower in rev-vdW-DF2: by 4 to 7% for compounds with carbon, and by up to 18% for halides.", "In small crystals, 680 eV (six tested) or finer grids (five) moved the static energies by 0.6% at most. Another 3 Å on the least vacuum and the mesh's least repeat (eleven) moved them by up to 0.3%, or 2% in SbI3. A larger cell for the vibrations moved six crystals' entropies by up to 1.6%, and their lowest optical modes by up to 7%, but in 39 whose first cell had forces of over 0.04 eV/Å it moved the entropy by up to 6%, and in 17 of those a low mode by 10 to 58%. ", "For a random 30 early molecules of over 35 atoms, a longer search of the gas's shapes, from another seed, gained at most 0.6 kJ/mol (0.3% of the static energy). "], "spin": {"net_unpaired_electrons": "0", "about": "No other spin of the crystal's own molecule was calculated."}, "sublimation": [{"change": "Ru(C5Me5)(C6H9O), crystal → Ru(C5Me5)(C6H9O), gas", "static_energy_kJ_per_mol": {"rev-vdW-DF2": 115.0, "r²SCAN-D4": 103.4, "r²SCAN+rVV10": 120.7, "PBE0-D4": 98.2, "range": "22.5 kJ/mol, 21% of their mean size"}, "enthalpy_at_298_K_kJ_per_mol_guessed_as_2RT_less": {"rev-vdW-DF2": 110.0, "r²SCAN-D4": 98.4, "r²SCAN+rVV10": 115.7, "PBE0-D4": 93.2, "range": "22.5 kJ/mol, 22% of their mean size"}}], "parts_of_the_first_static_energy_kJ_per_mol": {"parting_the_rigid_molecules_in_rev-vdW-DF2": 119.3, "their_relaxing_in_the_gas_in_rev-vdW-DF2": -4.3, "the_D4_term_of_r²SCAN-D4": 64.9, "the_D4_term_of_PBE0-D4": 103.4}, "in_rev-vdW-DF2": {"mean_bonds_Å": {"measured": {"Ru–O": 2.167, "Ru–C": 2.169}, "relaxed_crystal": {"Ru–O": 2.18, "Ru–C": 2.183}, "gas": {"Ru–O": 2.169, "Ru–C": 2.186}}, "crystal": {"density_g_per_cm3": 1.526, "short_contacts_between_molecules_Å": {"O···H": 2.38, "H···H": 2.18, "C···H": 2.79}, "space_group": "P2_12_12_1", "hall_symbol": "P 2ac 2ab", "cell_Å_and_degrees": [10.42, 11.058, 12.592, 90.0, 90.0, 90.0], "fractional_sites": "Ru 0.1446 0.3011 0.2344; O 0.9619 0.3949 0.2525; C 0.8427 0.2241 0.1801; C 0.1836 0.1488 0.4580; C 0.3361 0.5193 0.1492; C 0.1112 0.4130 0.9960; C 0.4534 0.2973 0.2771; C 0.1128 0.1261 0.0181; C 0.3158 0.0546 0.1975; C 0.1493 0.3659 0.3967; C 0.0037 0.2024 0.3320; C 0.9390 0.2777 0.2554; C 0.1082 0.2425 0.3974; C 0.2908 0.3912 0.1418; C 0.1952 0.3419 0.0694; C 0.3461 0.2897 0.1984; C 0.1937 0.2128 0.0801; C 0.2848 0.1802 0.1617; H 0.7448 0.2463 0.2076; H 0.8543 0.2634 0.1004; H 0.8511 0.1250 0.1757; H 0.1496 0.1454 0.5411; H 0.1731 0.0578 0.4234; H 0.2864 0.1726 0.4613; H 0.4161 0.5368 0.0935; H 0.2592 0.5841 0.1300; H 0.3704 0.5401 0.2299; H 0.1572 0.4249 0.9176; H 0.0186 0.3671 0.9831; H 0.0909 0.5036 0.0281; H 0.5472 0.3015 0.2362; H 0.4451 0.3791 0.3264; H 0.4552 0.2186 0.3305; H 0.0930 0.0437 0.0644; H 0.0203 0.1664 0.9945; H 0.1625 0.0982 0.9444; H 0.3887 0.0136 0.1450; H 0.3553 0.0545 0.2786; H 0.2301 0.9963 0.1972; H 0.0803 0.4400 0.3968; H 0.2403 0.3838 0.4369; H 0.9884 0.1047 0.3251"}, "gas": {"Ru(C5Me5)(C6H9O)": {"search": "The learned potential OrbMol-v2 relaxed 24 shaken starts, with any groups turned, and no other isomer tried. DFT relaxed the shape that it has in the crystal's start, and the potential's lowest. They ended within 0.3 kJ/mol. One ring was then turned halfway to its next atom and it was relaxed again, which gained under 0.3 kJ/mol, if anything.", "ligand_atoms_at_bonding_distance": "Ru has 9 C and 1 O", "dipole_D": 3.18, "structure_Å": "Ru -0.022 -0.229 -0.203; O 1.284 -1.716 -1.090; C 2.216 -2.448 1.035; C -2.796 -1.854 0.557; C -2.570 1.823 0.042; C -0.507 2.238 -2.370; C -0.879 1.114 2.680; C 2.435 1.706 -1.243; C 2.224 1.143 1.891; C -1.344 -1.398 -1.491; C -0.303 -2.258 0.601; C 1.054 -2.110 0.138; C -1.463 -1.870 -0.150; C -1.092 1.600 0.110; C -0.158 1.801 -0.982; C -0.327 1.291 1.300; C 1.168 1.616 -0.454; C 1.076 1.319 0.949; H 2.606 -3.442 0.759; H 3.027 -1.721 0.886; H 1.931 -2.473 2.096; H -3.303 -2.826 0.426; H -2.690 -1.673 1.638; H -3.456 -1.084 0.132; H -2.812 2.895 0.156; H -2.984 1.492 -0.922; H -3.098 1.280 0.839; H -0.514 3.341 -2.449; H 0.215 1.856 -3.106; H -1.503 1.878 -2.665; H -0.930 2.080 3.214; H -1.896 0.696 2.655; H -0.254 0.436 3.280; H 3.207 1.033 -0.843; H 2.270 1.431 -2.294; H 2.837 2.734 -1.220; H 2.521 2.109 2.337; H 1.969 0.463 2.717; H 3.108 0.734 1.380; H -0.646 -1.853 -2.192; H -2.247 -0.958 -1.929; H -0.442 -2.508 1.657"}}}, "run_times": ["r²SCAN single point on a molecule, to choose its spin, in VASP (42 atoms): 53 s on 16 vCPUs (AMD EPYC).", "rev-vdW-DF2 relaxation of a crystal and its cell in VASP (168 atoms): 2,643 s on 16 vCPUs (AMD EPYC).", "single points on a crystal, up to r²SCAN+rVV10, in VASP (168 atoms): 647 s on 16 vCPUs (AMD EPYC).", "single points on a crystal, up to PBE0, in VASP (168 atoms): 5,355 s on 16 vCPUs (AMD EPYC).", "rev-vdW-DF2 single point on a molecule in its crystal's shape, in VASP (42 atoms): 90 s on 16 vCPUs (AMD EPYC).", "a search of a molecule's shapes, with the learned potential OrbMol-v2 (42 atoms): 103 s on 8 vCPUs (AMD EPYC).", "rev-vdW-DF2 relaxation of a molecule in VASP, 3 runs (42 atoms): 1,243 to 2,005 s each on 16 vCPUs (AMD EPYC).", "single points on a molecule, up to r²SCAN+rVV10, in VASP (42 atoms): 432 s on 16 vCPUs (AMD EPYC).", "single points on a molecule, up to PBE0, in VASP (42 atoms): 567 s on 16 vCPUs (AMD EPYC)."]}